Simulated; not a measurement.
{"subject": "Segregation of H to the coincidence interface of Cu(111) with Ti(0001)", "series": ["Guests at the coincidence interface of Cu(111) with Ti(0001), in which the guest changes", "H at the interfaces of Cu (fcc), in which the other material or the faces that meet changes"], "method": "Plane-wave PAW r²SCAN, at a cutoff of 510 eV, with no spin–orbit coupling, zero-point energy or entropy. The periodic cell has 120 sites and one guest for every 0.66 nm² of the interface, 8.8 Å from its images. Its size is fixed, and its second interface, whose atoms are held, is 14.7 Å away across the Cu. The learned potential PET-MAD proposed forms at the interface from 47 starts. r²SCAN relaxed 7 of those forms, mostly the likeliest to be lowest. The perfect crystal, in a cell of 108 sites, was searched likewise. The starts had the guest both on sites and in holes, and an atom that it replaces goes to the perfect crystal. A guest beside a vacancy wasn't tried, and a large one may lie lower there. Nor was it tried on the sites of the Ti or inside that, where it may lie lower. Relaxations ran to 0.015 eV/Å, looser than the program's default, on 6 k-points with a Gaussian smearing of 0.25 eV. Each energy is a single point on 35 k-points, at a smearing of 0.15 eV, with a search for lower electronic states, extrapolated to no smearing. In those the program solves a few k-points and interpolates to the rest, which isn't its default, and the search's trials take a coarser mesh. The other cells' meshes are about as dense. The other methods are such single points on r²SCAN's lowest structures, scaled to their own volume of Cu: PBEsol (480 eV, lengths × 0.9964) and RPBE (480 eV, lengths × 1.0269). Neighbours are an element's atoms up to 1.25 times as far as its nearest. A Bader charge is left out where the program warned that the basins are ill-defined. A segregation energy is a form's energy less that of the guest's lowest form in the perfect crystal, so a negative one means that the interface binds it. Whether the guest would dissolve or precipitate isn't tested.", "known_errors": "In our tests on 6 cases at interfaces, twice the area moved the lowest segregation energy by 0.04 eV on average (8% of the mean size, and at most 0.11 eV), and the change in the work of separation by 0.07 eV on average (8% of the mean size, and at most 0.18 eV). Harder searches on other potentials found a form over 0.05 eV lower, in the bulk or at the interface, in none of 20 random cases, and on the faces in 4 of 20. None of those tests had a compound wire or SiO2. ", "lab_check": "Too few measurements could be compared to pass or fail our segregation energies at interfaces. Against the only one, a loosely measured enthalpy at Al's interface with Al₂O₃, r²SCAN bound the guest too weakly, by 57% of the measured size.", "clean_interface": {"method": "r²SCAN", "surface_cells_of_wire_and_partner": [4, 3], "angle_between_their_shortest_lattice_vectors_deg": 30.0, "wire_strain_percent": 0, "partner_principal_strains_percent": [-0.6, -0.6], "wire_thickness_A": 14.7, "partner_thickness_A": 9.2, "wire_atoms_in_a_full_layer": 12, "wire_atoms_added_at_the_interface": 0, "wires_outer_layers": [{"atoms": 12, "spacing_from_the_partners_first_layer_A": 2.27}], "pairs_across_the_interface": {"Cu-Ti": {"shortest_A": 2.49, "within_3.5_A": {"pairs_per_nm2": 54.2, "mean_A": 2.88}}}, "work_of_separation_J_m2": 3.37, "work_of_parting_one_layer_within_the_wire_J_m2": 2.93, "found_by": "learned potentials' searches over translations and the number of the wire's atoms, with the lowest forms relaxed in r²SCAN. The orientation and termination were chosen, and the interface was kept sharp."}, "doubts": ["Some of these results are doubtful; see the notes after them."], "in_the_perfect_crystal": [{"form": "interstitial", "r²SCAN": {"nearest_site_of_the_clean_cell_A": 1.79, "guest_to_neighbours_A": {"Cu": [1.83, 1.83, 1.83, 1.83, 1.83, 1.83]}, "guest_Voronoi_volume_A3": 6.1, "largest_move_of_the_host_A": 0.04, "guest_Bader_charge_e": -0.28, "guest_Hirshfeld_moment_muB": 0.0}, "PBEsol": {"guest_Hirshfeld_moment_muB": 0.0}, "RPBE": {"guest_Hirshfeld_moment_muB": 0.0}}, {"form": "interstitial", "r²SCAN": {"nearest_site_of_the_clean_cell_A": 1.55, "guest_to_neighbours_A": {"Cu": [1.64, 1.64, 1.64, 1.64]}, "guest_Voronoi_volume_A3": 7.0, "largest_move_of_the_host_A": 0.09, "guest_Bader_charge_e": -0.3, "guest_Hirshfeld_moment_muB": 0.0, "above_the_lowest_eV": 0.21}}], "at_the_interface": [{"form": "interstitial, 1.5 Å from the plane, towards the Ti", "such_places_per_nm2": 4.52, "r²SCAN": {"nearest_site_of_the_clean_cell_A": 1.75, "guest_to_neighbours_A": {"Ti": [1.84, 1.84, 1.84, 1.89]}, "guest_Voronoi_volume_A3": 9.8, "largest_move_of_the_host_A": 0.09, "guest_Hirshfeld_moment_muB": 0.0, "segregation_energy_eV": -0.9}, "PBEsol": {"guest_Hirshfeld_moment_muB": 0.0}, "RPBE": {"guest_Hirshfeld_moment_muB": 0.0}}, {"form": "interstitial, 1.6 Å from the plane, towards the Ti", "such_places_per_nm2": 4.52, "r²SCAN": {"nearest_site_of_the_clean_cell_A": 1.71, "guest_to_neighbours_A": {"Ti": [1.8, 1.8, 1.8, 1.85]}, "guest_Voronoi_volume_A3": 9.2, "largest_move_of_the_host_A": 0.09, "guest_Hirshfeld_moment_muB": 0.0, "segregation_energy_eV": -0.78}}, {"form": "interstitial, 0.5 Å from the plane, towards the Ti", "such_places_per_nm2": 4.52, "r²SCAN": {"nearest_site_of_the_clean_cell_A": 1.55, "guest_to_neighbours_A": {"Cu": [1.66], "Ti": [1.83, 1.83, 1.83]}, "guest_Voronoi_volume_A3": 8.5, "largest_move_of_the_host_A": 0.12, "guest_Hirshfeld_moment_muB": 0.0, "segregation_energy_eV": -0.71}}, {"form": "interstitial, 0.2 Å from the plane, towards the Ti", "such_places_per_nm2": 4.52, "r²SCAN": {"nearest_site_of_the_clean_cell_A": 1.94, "guest_to_neighbours_A": {"Ti": [1.94, 1.94, 1.94], "Cu": [2.04, 2.05, 2.07]}, "guest_Voronoi_volume_A3": 8.3, "largest_move_of_the_host_A": 0.1, "guest_Hirshfeld_moment_muB": 0.0, "segregation_energy_eV": -0.68}}, {"form": "interstitial, 0.4 Å from the plane, towards the Ti", "such_places_per_nm2": 13.55, "r²SCAN": {"nearest_site_of_the_clean_cell_A": 1.65, "guest_to_neighbours_A": {"Cu": [1.71], "Ti": [1.85, 1.87, 1.87]}, "guest_Voronoi_volume_A3": 8.7, "largest_move_of_the_host_A": 0.09, "guest_Hirshfeld_moment_muB": 0.0, "segregation_energy_eV": -0.68}}, {"form": "interstitial, 0.2 Å from the plane, towards the Ti", "such_places_per_nm2": 4.52, "r²SCAN": {"nearest_site_of_the_clean_cell_A": 1.93, "guest_to_neighbours_A": {"Ti": [1.94, 1.94, 1.94], "Cu": [2.04, 2.05, 2.06]}, "guest_Voronoi_volume_A3": 8.3, "largest_move_of_the_host_A": 0.09, "guest_Hirshfeld_moment_muB": 0.0, "segregation_energy_eV": -0.67}}], "lowest_form": {"segregation_energy_eV": {"r²SCAN": -0.9, "PBEsol": -0.8, "RPBE": -0.87}, "agreement": "The methods agree on the sign. In r²SCAN, PBEsol and RPBE the interface binds the guest. They span 0.10 eV, or 11% of the largest."}, "cohesion": {"method": "The cell is parted between its two materials by 13 Å of vacuum, with a dipole correction, and relaxed. The change in the work of separation is the guest's energy on the faces less that in its lowest form at the interface (Rice and Wang's measure), so a positive one strengthens it and a negative one embrittles it. This is ideal brittle parting, with no plasticity, and it matters only as far as the guest gathers there. r²SCAN relaxed 5 of the potential's forms on the faces. The two materials stay joined at the cell's second interface.", "lab_check": "This sort missed its lab check, of the sign of a guest's effect on adhesion. With the guest in the lowest form that counted on either face, r²SCAN (in some cases r²SCAN+rVV10) had the right sign in 12 of 13 cases where it lowers a measured adhesion, and in 6 of 11 where it raises one (3 of 11 before we found values on oxides' faces unsound, and stopped counting them). With the guest kept on the wire's face those were 9 of 13 and 9 of 11. Most of the measurements are loose, and a bare face can be far more reactive than a real one.", "doubts": ["Some of these results are doubtful; see the notes after them."], "with_the_guest_on_the_face_of_the_wire": {"form": "added, 1.0 Å beyond the outermost plane of the face of Cu", "r²SCAN": {"guest_to_neighbours_A": {"Cu": [1.73, 1.73, 1.73]}, "largest_move_of_the_host_A": 0.07, "guest_Bader_charge_e": -0.31, "guest_Hirshfeld_moment_muB": 0.0, "change_in_work_function_eV": -0.01, "segregation_energy_eV": -0.76}, "PBEsol": {"guest_Hirshfeld_moment_muB": 0.0}, "RPBE": {"guest_Hirshfeld_moment_muB": 0.0}, "change_in_work_of_separation_eV_per_guest": {"r²SCAN": 0.14, "PBEsol": 0.13, "RPBE": 0.23}, "at_this_coverage": {"r²SCAN": {"J_m2": 0.03, "percent_of_the_clean_work": 1.0}}, "agreement": "The methods agree on the sign. In r²SCAN, PBEsol and RPBE it raises the work of this parting, which isn't the easiest. They span 0.10 eV, or 43% of the largest."}, "with_the_guest_on_the_face_of_the_other_material": {"form": "added, 1.1 Å beyond the outermost plane of the face of Ti", "r²SCAN": {"guest_to_neighbours_A": {"Ti": [1.96, 1.96, 1.96]}, "largest_move_of_the_host_A": 0.06, "guest_Hirshfeld_moment_muB": 0.06, "change_in_work_function_eV": 0.05, "segregation_energy_eV": -1.61}, "PBEsol": {"guest_Hirshfeld_moment_muB": 0.02}, "RPBE": {"guest_Hirshfeld_moment_muB": 0.05}, "change_in_work_of_separation_eV_per_guest": {"r²SCAN": -0.71, "PBEsol": -0.67, "RPBE": -0.66}, "at_this_coverage": {"r²SCAN": {"J_m2": -0.17, "percent_of_the_clean_work": -5.1}}, "agreement": "The methods agree on the sign. In r²SCAN, PBEsol and RPBE it lowers the work of separation of the interface. They span 0.05 eV, or 7% of the largest."}, "notes_on_the_results": {"doubts": ["In r²SCAN, PBEsol and RPBE, on the faces, the cell without the guest is magnetic, and the guest can change its moments.", "The clean Cu parts more easily within itself, so this isn't where the joint would break, and its own atoms may also gain by staying on the other face."]}}, "structure": {"about": "The lowest form at the interface, relaxed in r²SCAN, in Å, from the guest outwards. The interface is normal to z.", "cell": [[7.585, 4.379, 0.0], [-7.585, 4.379, 0.0], [0.0, 0.0, 23.902]], "atoms": "H 0.00 0.00 0.00; Ti -1.79 -0.03 -0.41; Ti 0.87 1.57 -0.41; Ti 0.92 -1.54 -0.41; Ti 0.00 0.01 1.89; Cu -0.10 -1.44 -2.69; Cu -1.20 0.84 -2.68; Cu 1.34 0.65 -2.68; Ti -1.64 2.92 -0.38; Ti 3.35 -0.04 -0.38; Ti -1.71 -2.88 -0.38; Ti 0.00 -2.92 1.86; Ti 2.52 1.47 1.86; Ti -2.54 1.46 1.86; Ti 2.52 -1.47 1.90; Ti -2.54 -1.45 1.90; Ti 0.01 2.92 1.90; Cu -2.52 -1.45 -2.60; Cu 2.55 -1.45 -2.60; Cu 0.01 2.94 -2.60; Ti -4.17 -1.48 -0.38; Ti -4.23 1.51 -0.38; Ti 0.85 -1.45 4.27; Ti -1.68 -0.01 4.27; Ti 0.84 1.46 4.27; Cu 1.33 -3.53 -2.65; Cu -3.71 0.65 -2.66; Cu 2.42 2.93 -2.66; Cu 3.86 0.84 -2.66; Cu -1.27 -0.70 -4.75; Cu 1.27 -0.74 -4.75; Cu 0.03 1.48 -4.75; Ti 5.05 0.01 1.84; Ti -5.06 0.00 1.83; Ti -1.69 -2.91 4.28; Ti -1.67 2.92 4.28; Ti 3.37 -0.01 4.28; Cu 0.01 -2.91 -4.75; Cu -2.52 1.48 -4.75; Cu 2.54 1.48 -4.75; Cu 4.96 -1.44 -2.67; Cu -2.50 -2.90 -4.74; Cu 3.79 -0.70 -4.74; Cu -1.26 3.64 -4.74; Cu -3.79 -0.74 -4.74; Cu 2.56 -2.90 -4.74; Ti -4.20 -1.45 4.28; Ti -4.22 1.47 4.28; Ti 0.00 0.01 6.51; Ti -6.78 -0.03 -0.38; Cu 0.01 0.01 -6.80; Cu 6.39 0.66 -2.67; Ti 0.00 -2.91 6.51; Ti -2.53 1.47 6.51; Ti 2.53 1.47 6.51; Ti -2.53 -1.45 6.52; Ti 2.53 -1.45 6.52; Ti 0.00 2.93 6.52; Cu -1.25 -2.17 -6.81; Cu -2.52 0.01 -6.81; Cu 1.28 -2.18 -6.81; Cu -1.25 2.20 -6.81; Cu 2.53 0.01 -6.81; Cu 1.28 2.21 -6.81; Cu -6.33 -0.70 -4.74; Ti -6.74 -0.01 4.28; Cu -3.78 -2.18 -6.81; Cu 0.01 -4.37 -6.81; Cu 3.80 -2.17 -6.81; Ti -5.06 0.01 6.51; Ti 5.06 0.01 6.51; Cu -5.05 0.01 -6.80; Cu 5.07 0.01 -6.80; Cu -0.01 -1.46 8.75; Cu -1.26 0.74 8.75; Cu 1.27 0.73 8.75; Cu 0.01 -1.45 -8.87; Cu -1.26 0.74 -8.87; Cu 1.27 0.74 -8.87; Cu -2.52 -1.45 -8.87; Cu 2.53 -1.45 -8.87; Cu 0.01 2.93 -8.87; Cu -2.53 -1.45 8.96; Cu 2.53 -1.45 8.96; Cu 0.00 2.93 8.96; Cu 1.26 -3.64 8.75; Cu -1.26 -3.65 8.75; Cu -3.79 0.73 8.75; Cu 3.79 0.74 8.75; Cu -1.26 -3.64 -8.87; Cu 1.27 -3.64 -8.87; Cu -3.79 0.74 -8.87; Cu 3.80 0.74 -8.87; Cu 5.05 -1.46 8.75; Cu -5.06 -1.46 8.75; Cu -5.05 -1.44 -8.87; Cu 5.06 -1.45 -8.87; Cu 0.00 0.01 10.88; Cu -1.26 -0.72 -10.94; Cu 1.27 -0.72 -10.94; Cu 0.00 1.47 -10.94; Cu -1.24 -2.19 10.92; Cu -2.52 0.03 10.92; Cu 1.25 -2.19 10.92; Cu 2.53 0.03 10.92; Cu 1.28 2.19 10.92; Cu -1.28 2.19 10.92; Cu 0.00 -2.91 -10.92; Cu -2.52 1.47 -10.92; Cu 2.53 1.47 -10.92; Cu -2.52 -2.91 -10.94; Cu -3.79 -0.72 -10.94; Cu 2.53 -2.91 -10.94; Cu 3.80 -0.72 -10.94; Cu 0.00 -4.35 10.92; Cu -3.77 2.19 10.92; Cu 3.78 2.19 10.92; Cu -5.05 0.01 10.88; Cu 5.06 0.01 10.88; Cu -6.31 -0.72 -10.94; Cu 6.32 -0.72 -10.94"}, "notes_on_the_results": {"doubts": ["In its lowest form at the interface the guest has slipped into or just under the first layer of the Ti, and deeper places there may be lower still."]}, "run_times": ["relaxations with the learned potential PET-MAD, which propose the guest's sites, 4 runs (108 to 120 atoms): 102 to 190 s each on 16 vCPUs (AMD EPYC, Intel Xeon).", "r²SCAN relaxation, 14 runs (108 to 121 atoms): 88 to 2,029 s each on 8 vCPUs (AMD EPYC, Intel Xeon).", "r²SCAN single point, with a search for lower electronic states, in the DFT code, 2 runs (108 to 120 atoms): 36 to 117 s each on one H200.", "r²SCAN single point, with a search for lower electronic states, in the DFT code, 9 runs (109 to 121 atoms): 390 to 4,316 s each on 16 vCPUs (AMD EPYC, Intel Xeon).", "PBEsol stresses of the perfect crystal, for its lattice, in the DFT code (1 atoms): 4 s on 16 vCPUs (AMD EPYC).", "PBEsol single point, with a search for lower electronic states, in the DFT code, 2 runs (108 to 109 atoms): 22 s each on one H200.", "RPBE stresses of the perfect crystal, for its lattice, in the DFT code (1 atoms): 5 s on 16 vCPUs (AMD EPYC).", "RPBE single point, with a search for lower electronic states, in the DFT code (109 atoms): 28 s on one H200.", "RPBE single point, with a search for lower electronic states, in the DFT code, 6 runs (108 to 121 atoms): 30 to 75 s each on one H100.", "PBEsol single point, with a search for lower electronic states, in the DFT code, 5 runs (120 to 121 atoms): 26 to 82 s each on one H100.", "r²SCAN relaxation (120 atoms): 28 s on one H200.", "r²SCAN relaxation, 6 runs (120 to 121 atoms): 26 to 40 s each on one H100.", "r²SCAN single point, with a search for lower electronic states, in the DFT code, 3 runs (121 atoms): 65 to 81 s each on one H100."]}